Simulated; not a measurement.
{"formula": "Zr(HPO4)2·H2O", "space_group": "P2_1/c", "property": "Bader charges", "method": {"name": "r²SCAN+rVV10, with Bader's analysis of the density", "program": "our DFT code", "known_error": "In our tests on over 100 crystals, our DFT code's and VASP's mean charges of an element differed by 0.01 e in the median, and by about 0.3 e at most, in perchlorates, where our DFT code's match a calculation with all the electrons."}, "notes": ["Sites are numbered by element in the order of the structure's list, and are given only where an element's atoms differ by 0.05 e or more.", "A Bader charge is not an oxidation state: in a salt it's usually smaller, and in an alloy it also counts how the atoms share the space.", "Our own script averages the atoms' charges, and gives any maximum of the density on a bond between two like atoms of a non-metal or metalloid to those atoms.", "The remaining notes are on the crystal's structure and ground state.", "The gap in r²SCAN+rVV10 is typically 20 to 30% too narrow, by our tests."], "caution": "The crystal's structure or ground state is in some doubt; see the notes after the results.", "structure": {"cell": {"a": 8.9, "b": 5.168, "c": 16.02, "beta": 111.43}, "sites": [["Zr", "4e", 0.24, 0.2455, 0.487], ["H", "4e", 0.1635, 0.0747, 0.2412], ["H", "4e", 0.2012, 0.6153, 0.2521], ["H", "4e", 0.3114, 0.7207, 0.831], ["H", "4e", 0.4251, 0.7374, 0.7307], ["P", "4e", -0.0044, 0.7452, 0.3827], ["P", "4e", 0.4718, 0.7393, 0.6067], ["O", "4e", 0.0504, 0.0251, 0.4017], ["O", "4e", 0.1025, 0.238, 0.2211], ["O", "4e", 0.1149, 0.1637, 0.0686], ["O", "4e", 0.1405, 0.5631, 0.406], ["O", "4e", 0.2642, 0.7258, 0.766], ["O", "4e", 0.3274, 0.5835, 0.0625], ["O", "4e", 0.3785, 0.1633, 0.4091], ["O", "4e", 0.4324, 0.038, 0.0723], ["O", "4e", 0.482, 0.2466, 0.7896]], "relaxed_in": "r²SCAN+rVV10", "starting_structure": "a calculated one from the Materials Project"}, "values": {"mean_charges_e": {"Zr": 2.83, "H": 0.64, "P": 3.9, "O": -1.47}, "charges_of_unlike_sites_e": {"O1": -1.52, "O2": -1.45, "O3": -1.51, "O4": -1.52, "O5": -1.2, "O6": -1.52, "O7": -1.52, "O8": -1.52, "O9": -1.45}, "mean_basin_volumes_Å3": {"Zr": 9.9, "H": 1.9, "P": 2.8, "O": 16.5}}, "ground_state": {"method": "r²SCAN+rVV10", "program": "our DFT code", "energy_above_hull_meV_per_atom": 0, "magnetic_order": "none"}, "notes_on_the_results": {"notes": ["The remaining notes are on the crystal's structure and ground state.", "Learned potentials relaxed some other structures of this formula and put them higher, and DFT didn't calculate them, so one may still be lower."]}, "run_times": {"this_property": ["Our DFT code, r²SCAN+rVV10 single point with Bader charges (64 atoms, 60 k-points): 55 s on 16 vCPUs (AMD EPYC)."]}}